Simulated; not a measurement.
{"formula": "Al2CTe", "space_group": "I-42d", "property": "lattice thermal conductivity", "of": {"temperature_K": 600}, "method": {"name": "the phonons' Boltzmann equation with three-phonon, four-phonon and isotope scattering, and wave-like tunnelling between branches, on forces from r²SCAN", "program": "The DFT code, phono3py 4.13 and FourPhonon 1.3, with our own scripts for the force constants", "known_error": "In our test of r²SCAN near 300 K on 44 crystals that are bonded in three dimensions, it lay typically 13% above single crystals' measured values and 50% above polycrystals', and one in ten was off by a factor of 2."}, "notes": ["The crystal is taken as perfectly ordered, and any mixing of its elements on one kind of site, as in a solid solution, would usually lower the conductivity, and greatly if their masses differ widely.", "The conductivity is a mean over directions, for the perfect lattice as it is at 0 K, whether or not that survives to this temperature.", "The force constants were fitted to the forces in 140 randomly displaced supercells, with Born charges found by perturbation theory with r²SCAN.", "The strongest bonds set the cubic forces' share, which says little of a loosely held atom.", "The carriers' medians are weighted by the heat that each mode carries, and that of the free path needn't be the product of the other two. These medians follow whichever modes still carry the heat, so more scattering can raise them.", "Branches are counted from the lowest at each wavevector.", "The phonons' mesh has 1,210 wavevectors, and a listed mode's share of the heat is that of all its equivalent wavevectors together. The modes nearest Γ also stand for the longer waves that the mesh misses, so their shares, and those of the lowest frequencies, depend on the mesh.", "Tunnelling between branches is in the conductivity, and is left out of the shares of the heat and of the medians.", "The grains' walls are taken to scatter every phonon. The values by axis within one grain have the bulk crystal's tunnelling.", "Wavevectors q are in the reciprocal axes of the conventional cell.", "The values leave out spin–orbit coupling.", "The remaining notes are on the crystal's structure and ground state.", "With spin–orbit coupling a gap in r²SCAN is usually too narrow, so it needn't be nearer the real one than the gap without."], "caution": "The crystal's structure or ground state is in some doubt; see the notes after the results.", "values": {"conductivity_W_per_m_K": 9.4, "conductivity_by_axis_W_per_m_K": {"a": 9.1, "b": 9.1, "c": 10}, "isotopically_pure_conductivity_W_per_m_K": 9.7, "conductivity_in_100_nm_grains_W_per_m_K": 5.3, "conductivity_by_axis_within_one_100_nm_grain_W_per_m_K": {"a": 5.3, "b": 5.3, "c": 5.4}, "frequency_below_which_heat_is_carried_in_100_nm_grains_cm-1": {"50%": 80, "90%": 276}, "percent_of_heat_by_the_lowest_three_branches_in_100_nm_grains": 71, "lattice_thermal_diffusivity_mm2_per_s": 4.6, "isochoric_heat_capacity_MJ_per_m3_K": 2.07, "heat_carriers": {"median_free_path_nm": 76, "median_speed_km_per_s": 3.2, "median_lifetime_ps": 21, "percent_of_heat_capacity_that_carries_half_the_heat": 0.88}, "frequency_below_which_heat_is_carried_cm-1": {"50%": 65, "90%": 216}, "percent_of_heat_by_frequency_cm-1": {"0 to 50": 36, "50 to 100": 46, "100 to 150": 7, "150 to 200": 0, "200 to 250": 4, "250 to 300": 3, "over 300": 5}, "percent_of_heat_by_branch": {"1": 32, "2": 27, "3": 24, "4": 2, "5": 2, "6": 2, "7 to 24": 12}, "modes_that_carry_the_most_heat": [{"branch": 3, "at": "q = (1/11, 0, 0)", "equivalent_wavevectors": 4, "frequency_cm-1": 33, "speed_km_per_s": 5.9, "lifetime_ps": 83, "percent_of_heat": 4.8}, {"branch": 3, "at": "q = (1/11, 0, 1/5)", "equivalent_wavevectors": 8, "frequency_cm-1": 56, "speed_km_per_s": 5.8, "lifetime_ps": 33, "percent_of_heat": 3.6}, {"branch": 2, "at": "q = (1/11, 0, 0)", "equivalent_wavevectors": 4, "frequency_cm-1": 25, "speed_km_per_s": 4.3, "lifetime_ps": 110, "percent_of_heat": 3.4}, {"branch": 3, "at": "q = (0, 0, 1/5)", "equivalent_wavevectors": 2, "frequency_cm-1": 36, "speed_km_per_s": 5.2, "lifetime_ps": 110, "percent_of_heat": 3.1}, {"branch": 1, "at": "q = (1/11, 0, 1/5)", "equivalent_wavevectors": 8, "frequency_cm-1": 25, "speed_km_per_s": 2.9, "lifetime_ps": 99, "percent_of_heat": 2.7}, {"branch": 2, "at": "q = (1/11, 1/11, 1/5)", "equivalent_wavevectors": 8, "frequency_cm-1": 39, "speed_km_per_s": 3.6, "lifetime_ps": 56, "percent_of_heat": 2.0}, {"branch": 2, "at": "q = (1/11, 0, 1/5)", "equivalent_wavevectors": 8, "frequency_cm-1": 37, "speed_km_per_s": 4.1, "lifetime_ps": 33, "percent_of_heat": 1.9}, {"branch": 1, "at": "q = (2/11, 1/11, 1/5)", "equivalent_wavevectors": 16, "frequency_cm-1": 45, "speed_km_per_s": 3.7, "lifetime_ps": 27, "percent_of_heat": 1.8}], "heat_capacity_weighted_anharmonic_linewidth_percent_of_frequency": 1.2, "cubic_forces_at_classical_thermal_displacements_percent_of_harmonic": 22, "four_phonon_percent_of_heat_carrying_phonons_scattering": 7, "tunnelling_percent_of_conductivity": 3}, "structure": {"cell": {"a": 5.453, "c": 10.042}, "sites": [["Al", "8d", 0.1352, 0.25, 0.125], ["C", "4a", 0, 0, 0], ["Te", "4b", 0, 0, 0.5]], "relaxed_in": "r²SCAN", "starting_structure": "a calculated one from the Alexandria database"}, "ground_state": {"method": "r²SCAN", "program": "dft", "energy_above_hull_meV_per_atom": 103, "magnetic_order": "none"}, "notes_on_the_results": {"notes": ["The conductivity would be 8% higher without four-phonon scattering, and unchanged in the relaxation-time approximation.", "Our own correction for the longest sound waves, which phono3py's mesh samples poorly, gives 12% of the conductivity.", "Tunnelling isn't calculated again for the mean values without four-phonon scattering, with one isotope of each element and in grains, but is held at 0.25 W/(m K).", "By the fitted force constants, the lowest optical mode at Γ is 119 cm⁻¹, moving the atoms mostly perpendicular to c, with 83% of its kinetic energy on Te and 17% on Al; and the lowest mode of the waves that double the cell, at q = (1/2, 1/2, 0), is 81 cm⁻¹, with 85% of its kinetic energy on Te and 13% on Al.", "A separate calculation of its harmonic spectrum, by frozen waves, found no imaginary mode at its own wavevectors.", "The remaining notes are on the crystal's structure and ground state.", "Without spin–orbit coupling, a narrow gap in r²SCAN of a compound of Sb, Te, Hg or Tl can be too wide as well as too narrow."]}, "run_times": {"this_property": ["Drawing of randomly displaced supercells: 2 s on 4 vCPUs (AMD EPYC).", "r²SCAN single point, 46 runs: from 9 s (24 atoms, 32 k-points) to 20 s (40 atoms, 24 k-points) on 16 vCPUs (AMD EPYC), summing to 8.7 min.", "r²SCAN single point, 98 runs: from 10 s (24 atoms, 12 k-points) to 31 s (40 atoms, 9 k-points) on 4 vCPUs (AMD EPYC), summing to 31 min.", "r²SCAN DFPT permittivity and Born charges with their ground state (8 atoms, 147 k-points, 8×8×8 k-mesh for the density and further k-points of its own for the field's response): 23 s on 16 vCPUs (AMD EPYC).", "phono3py and FourPhonon, phonon Boltzmann transport with three-phonon scattering and randomly sampled four-phonon processes, after a fit of force constants to given forces (8 atoms, 1,210 three-phonon q-points): 2.4 min on 16 vCPUs (Intel Xeon).", "Together these used 5.2 vCPU-hours."]}}